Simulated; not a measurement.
{"formula": "Ag4(SO4)Te", "space_group": "P2_13", "property": "effective masses", "method": {"name": "r²SCAN without spin–orbit coupling or phonons, as the bare bands' conductivity masses, averaged over each edge's carriers at 300 K", "program": "The DFT code and BoltzTraP2 26.3.1", "known_error": "We have no test on bands as narrow as its holes', whose masses depend strongly on the functional, and whose real carriers often hop as small polarons, while in our tests the electrons' masses of 12 semiconductors were 8% off HSE06's."}, "notes": ["The distance to the next band is the least at one k-point, among the states within 0.1 eV of the edge.", "Spin–orbit coupling on its heavy atoms can change the masses markedly.", "Coordinates of k are in the reciprocal axes of the conventional cell.", "The remaining notes are on the crystal's structure and ground state.", "A crystal with this formula and space group has been made, but this one began from another, predicted structure, and needn't have the same arrangement of atoms.", "r²SCAN puts Cu's and Ag's filled d levels too high, so such a compound's gap is typically 0.8 to 1.5 eV too narrow, and can close."], "values": {"electron_mass_mₑ": 0.36, "electron_density_of_states_mass_mₑ": 0.35, "effective_density_of_conduction_states_at_300_K_per_cm3": 5.2e+18, "conduction_bottom_at": "Γ", "distance_to_the_next_conduction_band_eV": 1.53, "hole_mass_mₑ": 5.2, "hole_density_of_states_mass_mₑ": 14, "effective_density_of_valence_states_at_300_K_per_cm3": 1.4e+21, "valence_top_at": "near k = (0.4, 0.12, 0)", "distance_to_the_next_valence_band_eV": 0.0}, "structure": {"cell": {"a": 8.741}, "sites": [["Ag", "4a", 0.2593, 0.2593, 0.2593], ["Ag", "12b", 0.0418, 0.6524, 0.2756], ["Te", "4a", 0.5709, 0.5709, 0.5709], ["S", "4a", 0.8763, 0.8763, 0.8763], ["O", "4a", 0.9731, 0.9731, 0.9731], ["O", "12b", 0.0299, 0.2627, 0.7106]], "relaxed_in": "r²SCAN", "starting_structure": "a calculated one from the Open Quantum Materials Database"}, "ground_state": {"method": "r²SCAN", "program": "dft", "energy_above_hull_meV_per_atom": 0, "magnetic_order": "none"}, "run_times": {"this_property": ["r²SCAN single point with band energies, 5 runs (40 atoms, 3×3×3 k-mesh): from 20 s (bands at 11 k-points) to 5.2 min (bands at 320 k-points) on 16 vCPUs (AMD EPYC), summing to 14 min.", "r²SCAN single point with band energies (40 atoms, 3×3×3 k-mesh, bands at 1 k-point): 30 s on 4 vCPUs (AMD EPYC).", "BoltzTraP2, band interpolation and Boltzmann transport (40 atoms, 9 bands, 244 irreducible k-points): 6 s on 4 vCPUs (AMD EPYC).", "Together these used 3.9 vCPU-hours."]}}